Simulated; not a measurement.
{"formula": "LaZn3Ge", "space_group": "Cmcm", "property": "optical response and colour of a metal", "method": {"name": "r²SCAN", "program": "dft", "known_error": "In our tests on 21 metals, its reflectance near 633 nm missed the measured one by 4 percentage points in the median, but by 19 to 28 in copper, TiN and AuAl₂, and in an earlier test by 38 in VN."}, "notes": ["The spectrum is that of independent particles, without local fields or spin–orbit coupling. The free electrons' damping isn't calculated, but taken as 0.1 eV. The transitions between bands are smeared by 0.1 eV, and their lifetimes, which would smooth peaks and dips, are left out.", "A reflectance is a flat surface's at normal incidence, and the colour is that of its mirror reflection in daylight. They and ε are means over polarisations. The film is free-standing and has that mean ε, and the sunlight is AM1.5G. The sphere is far smaller than the wavelength, and a value for a range is a mean over photon energy.", "r²SCAN misplaces the f levels of La, so the transitions from or to them are unreliable.", "The lowest plasmon is taken as the first energy at which ε₁ rises through zero with an ε₂ under 2, or under 5 if that zero is sharp. The strongest peak of energy loss can lie far higher. Over 8 eV ε₁ often grazes zero, so the plasmon can be many eV wide, and another zero could have counted. Its energy hasn't been tested against measurement."], "structure": {"cell": {"a": 6.079, "b": 10.53, "c": 6.001}, "sites": [["La", "4c", 0, 0.2486, 0.25], ["Zn", "4c", 0, 0.8736, 0.25], ["Zn", "8e", 0.2497, 0, 0], ["Ge", "4c", 0, 0.6373, 0.25]], "relaxed_in": "r²SCAN", "starting_structure": "a calculated one from the Alexandria database"}, "values": {"unscreened_plasma_energy_of_free_electrons_eV": 4.57, "least_unscreened_plasma_energy_over_polarisations_eV": 4.17, "polarisation_of_plasmon_and_onset": "along b", "lowest_plasmon_eV": 13.55, "interband_onset_eV": null, "reflectance_percent": {"450 nm": 53, "550 nm": 52, "633 nm": 53, "650 nm": 53}, "permittivity_at_633_nm": {"ε1": 2.8, "ε2": 21}, "interband_ε2": {"0.5 eV": 29, "0.75 eV": 33, "1 eV": 30, "1.25 eV": 26, "1.5 eV": 21, "2 eV": 21, "3 eV": 16, "5 eV": 8.2}, "colour_CIELAB": {"L*": 78, "a*": 0, "b*": -1, "C*": 1}, "sunlight_absorbed_by_an_opaque_piece_percent": 43, "daylight_through_a_10_nm_film_percent": 22, "width_of_hyperbolic_range_eV": 0.0, "absorption_of_a_small_sphere_in_water_um2_per_um3": {"400 to 700 nm": 13, "700 to 1350 nm": 5.7}, "mean_interband_ε2_from_800_to_2500_nm": 28}, "ground_state": {"method": "r²SCAN", "program": "dft", "energy_above_hull_meV_per_atom": 0, "magnetic_order": "none"}, "notes_on_the_results": {"notes": ["The free electrons' plasma energy is 4.57 eV (4.7 along a, 4.8 along b and 4.2 along c). The plasmon is given for light polarised along b, where the crystal conducts best. That polarisation's ε₁ first rises through zero at 1.60 eV, but with an ε₂ of 20 that is too damped to count as a plasmon. The lowest zero that is sharp, or has little loss, is the plasmon at 13.55 eV.", "For light polarised along b, the ε₂ of the transitions between bands is already over 1 at 0.3 eV, the lowest energy that is looked at, so no onset is given. A clear window, in which it stays under 1 just above the plasmon, is looked for only where the plasmon lies under 5 eV.", "The absorption of a small sphere of it in water has no strong, clear peak between 0.5 and 5 eV, but rises to 64 μm² per μm³ by 5 eV. The sphere's plasmon needs ε₁ near −3.5 and a small ε₂.", "From 2.43 eV to 3.11 eV, ε₁ is negative for one polarisation and positive for another, and that is the widest of several such stretches. But to count as hyperbolic it has to be larger in size than ε₂ in both, and no such range is 0.05 eV wide. Within that stretch it comes nearest at 2.55 eV, where ε is −1.4 + 22i along a, −0.66 + 17i along b and 1.2 + 20i along c."]}, "run_times": {"this_property": ["r²SCAN single point with independent-particle optics (10 atoms, 300 k-points, 80 empty bands): 36 min on 4 vCPUs (AMD EPYC)."]}}